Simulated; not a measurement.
{"formula": "Y4Al4O11", "space_group": "P1", "property": "Bader charges", "method": {"name": "r²SCAN, with Bader's analysis of the density", "program": "our DFT code", "known_error": "In our tests on over 100 crystals, our DFT code's and VASP's mean charges of an element differed by 0.01 e in the median, and by about 0.3 e at most, in perchlorates, where our DFT code's match a calculation with all the electrons."}, "notes": ["Sites are numbered by element in the order of the structure's list, and are given only where an element's atoms differ by 0.05 e or more.", "A Bader charge is not an oxidation state: in a salt it's usually smaller, and in an alloy it also counts how the atoms share the space.", "Our own script averages the atoms' charges, and gives any maximum of the density on a bond between two like atoms of a non-metal or metalloid to those atoms.", "The remaining notes are on the crystal's structure and ground state.", "The gap in r²SCAN is typically 20 to 30% too narrow, by our tests."], "values": {"mean_charges_e": {"Y": 2.16, "Al": 2.31, "O": -1.62}, "charges_of_unlike_sites_e": {"Y1": 2.23, "Y2": 2.13, "Y3": 2.1, "Y4": 2.17, "Al1": 2.59, "Al2": 1.84, "Al3": 2.21, "Al4": 2.59}, "mean_basin_volumes_Å3": {"Y": 12.2, "Al": 5.1, "O": 12.2}}, "structure": {"cell": {"a": 5.183, "b": 5.309, "c": 7.375, "alpha": 89.96, "beta": 89.92, "gamma": 89.84}, "sites": [["Y", "1a", 0, 0, 0], ["Y", "1a", 0.0222, 0.1017, 0.5], ["Y", "1a", 0.4956, 0.6001, 0.5039], ["Y", "1a", 0.5221, 0.4998, 0.0019], ["Al", "1a", 0.0102, 0.5513, 0.2509], ["Al", "1a", 0.0111, 0.5493, 0.7503], ["Al", "1a", 0.5112, 0.0492, 0.751], ["Al", "1a", 0.5113, 0.0505, 0.2516], ["O", "1a", 0.0941, 0.5709, 0.0002], ["O", "1a", 0.2194, 0.8424, 0.294], ["O", "1a", 0.2186, 0.8432, 0.707], ["O", "1a", 0.3032, 0.3432, 0.2966], ["O", "1a", 0.4267, 0.0738, 0], ["O", "1a", 0.5908, 0.0321, 0.5018], ["O", "1a", 0.7177, 0.7579, 0.7944], ["O", "1a", 0.7194, 0.7603, 0.2058], ["O", "1a", 0.8018, 0.2588, 0.7934], ["O", "1a", 0.8037, 0.2583, 0.2066], ["O", "1a", 0.9266, 0.531, 0.5004]], "relaxed_in": "r²SCAN", "starting_structure": "a calculated one from the Open Quantum Materials Database"}, "ground_state": {"method": "r²SCAN", "program": "our DFT code", "energy_above_hull_meV_per_atom": 82, "magnetic_order": "none"}, "run_times": {"this_property": ["Our DFT code, r²SCAN single point with Bader charges (19 atoms, 192 k-points): 16 s on 16 vCPUs (AMD EPYC)."]}}